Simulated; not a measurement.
{"formula": "AlMoO3", "space_group": "P2_1/m", "property": "electronic permittivity and Born charges", "method": {"name": "HSE06 perturbation theory, with the ions held, on the structure from r²SCAN+U (U = 2.7 eV on Mo), in its magnetic order", "program": "our DFT code", "known_error": "In our tests of HSE06 on 15 magnetic insulators, beside four in which it gave no value or didn't finish, the electronic permittivity was typically 6% from the measured one, and no crystal's mean error was much over 10%, except in two compounds of Eu, whose values were 20 and 51% too high, but no tested crystal had a moment on a 4d or 5d metal."}, "notes": ["The indices and the reflectance, at normal incidence, hold well below the gap and above the vibrations, and the polarisability is by Clausius and Mossotti's relation. A single permittivity is a mean over directions, and the single index and the reflectance follow from the mean electronic permittivity. The principal indices are listed lowest first, and the birefringence is their spread.", "Tensors have x along a and y in the plane of a and b, and a Born tensor is that of the atom at its site's listed position, with a row for each direction of the field. An element's sites are numbered in the structure's order.", "The structure's stability wasn't tested in HSE06.", "The remaining notes are on the crystal's structure and ground state.", "In r²SCAN+U, our DFT code puts Mo₂O₃, of which our lists have no measured sample, 0.2 eV per Mo below a mixture of Mo and MoO₂, with the metal at its fitted energy. VASP, whose U acts on other orbitals, puts it 0.1 eV above. So the energy of a reaction in which trivalent Mo changes its valence is unsure by a few tenths of an eV per Mo, which can bear on the energy above the hull.", "The gap in r²SCAN+U may be too narrow, but a U on Mo or W can also open a gap in a crystal that is really a metal.", "r²SCAN+U can choose the wrong magnetic order, or give one to a crystal that really has none."], "caution": "The crystal's structure or ground state is in some doubt; see the notes after the results.", "structure": {"cell": {"a": 5.122, "b": 3.305, "c": 7.214, "beta": 102.64}, "sites": [["Al", "2e", -0.0018, 0.25, 0.1674], ["Mo", "2e", 0.5034, 0.25, 0.6748], ["O", "2e", 0.261, 0.25, 0.391], ["O", "2e", 0.6933, 0.25, 0.2356], ["O", "2e", 0.8741, 0.25, 0.891]], "relaxed_in": "r²SCAN+U (U = 2.7 eV on Mo)", "starting_structure": "a calculated one from the Alexandria database"}, "values": {"electronic_permittivity": 3.95, "refractive_index": 1.99, "principal_refractive_indices": [1.856, 1.96, 2.138], "birefringence": 0.281, "reflectance_below_the_gap": 0.109, "electronic_polarisability_Å3_per_formula_unit": 7.06, "electronic_permittivity_tensor": [[3.45, 0, 0.02], [0, 4.57, 0], [0.02, 0, 3.84]], "born_charges_e": [{"site": "Al", "mean": 3.16, "tensor": [[3.34, 0, 0.36], [0, 2.66, 0], [0, 0, 3.48]]}, {"site": "Mo", "mean": 2.99, "tensor": [[2.42, 0, 0.19], [0, 4.26, 0], [0.3, 0, 2.28]]}, {"site": "O1", "mean": -1.82, "tensor": [[-1.62, 0, -0.56], [0, -2.19, 0], [-0.46, 0, -1.64]]}, {"site": "O2", "mean": -2.19, "tensor": [[-2.36, 0, 0.59], [0, -2.84, 0], [0.88, 0, -1.36]]}, {"site": "O3", "mean": -2.14, "tensor": [[-1.77, 0, -0.59], [0, -1.9, 0], [-0.71, 0, -2.76]]}]}, "ground_state": {"method": "r²SCAN+U", "program": "our DFT code", "energy_above_hull_meV_per_atom": 89, "magnetic_order": "antiferromagnetic"}, "notes_on_the_results": {"notes": ["The remaining notes are on the crystal's structure and ground state.", "A U works against bonds between atoms of Mo or W, and favours moments in their place. In this crystal, atoms of Mo or W have moments, and their polyhedra share edges or faces. Not all such neighbours really bond. But if these do, their moments, their couplings and the gap may be false, and a form with shorter bonds may be more stable. An oxide may also seem much more stable than it is: of 36 with such moments, the U lowered the energy above the hull in 28, and by over 100 meV per atom in 11."]}, "run_times": {"this_property": ["Our DFT code, HSE06 single point (20 atoms, 15 k-points, spin-polarised): 17 s on 16 vCPUs (AMD EPYC).", "Our DFT code, HSE06 DFPT permittivity and Born charges with their ground state (20 atoms, 15 k-points, further k-points of its own for the field's response, spin-polarised): 3.4 min on 16 vCPUs (AMD EPYC).", "Together these used 58 vCPU-minutes."]}}